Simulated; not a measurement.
{"formula": "Nb4C2PS", "space_group": "P-6m2", "property": "plasma frequency and Fermi velocity", "method": {"name": "r²SCAN", "program": "The DFT code and BoltzTraP2 26.3.1", "known_error": "In our tests on 28 metals, its plasma frequencies missed the measured ones by 13% in the median and were mostly too high, most of all in the magnets Fe and FeSn, at 1.7 and 2.6 times the measured."}, "notes": ["BoltzTraP2 interpolated the bands from 176 irreducible k-points. The sums over the Fermi surface are at 300 K, without spin–orbit coupling. The plasma frequency is Drude's, unscreened. All electrons are taken to have one mean free path λ, which isn't calculated. Correlations that make electrons heavier are left out."], "values": {"plasma_frequency_eV": 4.78, "rms_fermi_velocity_1e5_m_per_s": 5.72, "resistivity_times_mean_free_path_1e-16_ohm_m2": 13.3, "lowest_plasma_frequency_eV": 3.69, "highest_plasma_frequency_eV": 5.23, "resistivity_times_mean_free_path_along_best_axis_1e-16_ohm_m2": 11.3, "resistivity_times_mean_free_path_along_worst_axis_1e-16_ohm_m2": 20.7}, "structure": {"cell": {"a": 3.319, "c": 11.522}, "sites": [["Nb", "2g", 0, 0, 0.3437], ["Nb", "2h", "1/3", "2/3", 0.15], ["C", "2i", "2/3", "1/3", 0.2504], ["P", "1a", 0, 0, 0], ["S", "1d", "1/3", "2/3", 0.5]], "relaxed_in": "r²SCAN", "starting_structure": "a calculated one from the Open Quantum Materials Database"}, "ground_state": {"method": "r²SCAN", "program": "dft", "energy_above_hull_meV_per_atom": 30, "magnetic_order": "none"}, "notes_on_the_results": {"notes": ["The plasma frequency is 5.23 eV in the ab plane and 3.69 along c, with a root mean square of 4.78. On their own k-mesh, these sums have 0.37 states per eV and atom at the Fermi level.", "The resistivity times λ is 11.3 × 10⁻¹⁶ Ω m² in the ab plane and 20.7 along c, with a harmonic mean of 13.3."]}, "run_times": {"this_property": ["r²SCAN single point with band energies, 2 runs (8 atoms, 576 k-points): 17 s (bands at 72 k-points) and 20 s (bands at 176 k-points) on 4 vCPUs (AMD EPYC).", "r²SCAN single point with band energies (8 atoms, 576 k-points, bands at 320 k-points): 14 s on 16 vCPUs (AMD EPYC).", "BoltzTraP2, band interpolation and Boltzmann transport, 2 runs (8 atoms, 6 bands): 8 s (72 irreducible k-points) and 8 s (176 irreducible k-points) on 4 vCPUs (AMD EPYC).", "Together these used 7.3 vCPU-minutes."]}}